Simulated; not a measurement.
{"formula": "YCo4B", "space_group": "P6/mmm", "property": "phonon spectrum", "method": {"name": "harmonic phonons by finite displacements in r²SCAN", "program": "The DFT code for the forces and phonopy 4.13 for the interpolation, with our own scripts for the force constants and sums", "known_error": "In our tests on crystals that r²SCAN makes magnetic metals, the highest optical frequency at Γ, without any longitudinal shift, was typically 4% from the measured one and at worst 19% (12 crystals), but it gave a stable ferromagnet (hcp Co) a large imaginary mode in two programs."}, "notes": ["The force constants are from frozen waves at 6 distinct wavevectors, on a superlattice that is at least 9 Å across. One 10.5 Å across wasn't run, since it might have passed our limits on one calculation's memory, time or number of runs.", "Its magnetic state has less symmetry than its space group, as has any distortion that comes with it, which can split modes, and where it makes two kinds of one named point, the softer is listed.", "The electrons are smeared by 0.15 eV, which weakens any anomaly that comes from the Fermi surface.", "On a superlattice under 10 Å across the displacements may be off by 5% or more, since it has few of the long waves on which they rest.", "The sums over the modes are given whether or not the crystal survives to each temperature, and leave out anharmonicity, thermal expansion, the electrons' part and the spins' part.", "The k-points can move a metal's low modes far: in our tests a denser mesh raised one by half in one metal, and made a large imaginary one real in another.", "An instability that the Fermi surface causes between the calculated wavevectors could be missed, as could a weak one to a uniform strain.", "The Debye temperature is that of a Debye spectrum with the same mean frequency, and can lie far from the usual one, which rests on the sound waves.", "The dispersion's lines are in the reciprocal axes of the conventional cell, and run from Γ up to the wave that doubles the primitive cell. A point with * is interpolated, which is least sure for the lowest branches, and can make a real mode imaginary. On a superlattice under 10 Å across, a low mode with * can be off by half or more, as one was in our test of HfVGe. The moments make some equivalent directions unlike. Each line is only one of those, and its indices don't say which.", "The remaining notes are on the crystal's structure and ground state.", "r²SCAN puts the magnetic metals Cr, Fe and Co too low in energy beside many of their compounds, so one that has been made can seem unstable, most of all where that element is among its competing phases.", "r²SCAN can give a metal moments that are too large, or that the real one lacks, and can choose the wrong order."], "caution": "The crystal's structure or ground state is in some doubt; see the notes after the results.", "structure": {"cell": {"a": 5.023, "c": 6.759}, "sites": [["Y", "1a", 0, 0, 0], ["Y", "1b", 0, 0, 0.5], ["Co", "2c", "1/3", "2/3", 0], ["Co", "6i", 0.5, 0, 0.2859], ["B", "2d", "1/3", "2/3", 0.5]], "relaxed_in": "r²SCAN", "starting_structure": "a measured one from the Crystallography Open Database"}, "values": {"has_imaginary_modes": false, "highest_frequency_cm-1": 618, "optical_frequencies_at_gamma_cm-1": [112, 112, 118, 125, 150, 151, 152, 157, 169, 187, 188, 189, 191, 199, 203, 205, 206, 207, 226, 232, 234, 234, 237, 240, 269, 301, 334, 460, 461, 498, 507, 586, 618], "frequencies_at_zone_boundary_cm-1": {"M": [62, 90, 117, 117, 120, 124, 144, 150, 156, 161, 170, 172, 177, 177, 183, 192, 195, 207, 210, 212, 216, 218, 220, 225, 231, 244, 254, 268, 292, 310, 463, 474, 497, 504, 594, 609], "A": [63, 63, 84, 86, 130, 139, 153, 155, 157, 164, 165, 165, 166, 170, 173, 185, 191, 195, 199, 209, 211, 222, 224, 230, 231, 244, 245, 286, 290, 341, 462, 464, 502, 511, 589, 609], "L": [72, 112, 117, 120, 122, 136, 141, 143, 147, 158, 158, 163, 168, 179, 185, 186, 190, 201, 206, 210, 218, 225, 229, 235, 243, 245, 250, 272, 291, 309, 461, 468, 491, 505, 598, 609]}, "dispersion_cm-1": {"(ζ, 0, 0)": {"ζ = 0": [0, 0, 0, 112, 112, 118, 125, 150, 151, 152, 157, 169, 187, 188, 189, 191, 199, 203, 205, 206, 207, 226, 232, 234, 234, 237, 240, 269, 301, 334, 460, 461, 498, 507, 586, 618], "ζ = 1/4*": [53, 58, 97, 104, 116, 122, 137, 151, 154, 157, 161, 173, 182, 187, 188, 192, 193, 195, 204, 211, 216, 222, 228, 231, 231, 237, 243, 266, 296, 319, 460, 467, 497, 505, 589, 611], "ζ = 1/2": [80, 82, 113, 118, 126, 137, 143, 144, 163, 163, 167, 172, 176, 177, 179, 181, 194, 206, 210, 214, 218, 218, 219, 229, 231, 235, 261, 270, 286, 289, 459, 477, 491, 505, 599, 599]}, "(ζ, ζ, 0)": {"ζ = 0": [0, 0, 0, 112, 112, 118, 125, 150, 151, 152, 157, 169, 187, 188, 189, 191, 199, 203, 205, 206, 207, 226, 232, 234, 234, 237, 240, 269, 301, 334, 460, 461, 498, 507, 586, 618], "ζ = 1/3*": [85, 98, 105, 127, 133, 141, 142, 146, 147, 150, 167, 172, 173, 185, 187, 192, 193, 198, 205, 214, 218, 222, 224, 229, 231, 232, 272, 276, 281, 283, 459, 485, 486, 505, 598, 601], "ζ = 1/2": [80, 82, 113, 118, 126, 137, 143, 144, 163, 163, 167, 172, 176, 177, 179, 181, 194, 206, 210, 214, 218, 218, 219, 229, 231, 235, 261, 270, 286, 289, 459, 477, 491, 505, 599, 599]}, "(0, 0, ζ)": {"ζ = 0": [0, 0, 0, 112, 112, 118, 125, 150, 151, 152, 157, 169, 187, 188, 189, 191, 199, 203, 205, 206, 207, 226, 232, 234, 234, 237, 240, 269, 301, 334, 460, 461, 498, 507, 586, 618], "ζ = 1/4*": [38, 39, 79, 101, 105, 127, 133, 153, 156, 159, 161, 171, 177, 181, 186, 187, 191, 201, 207, 208, 212, 223, 226, 228, 232, 241, 243, 279, 295, 338, 461, 463, 500, 509, 588, 613], "ζ = 1/2": [63, 63, 84, 86, 130, 139, 153, 155, 157, 164, 165, 165, 166, 170, 173, 185, 191, 195, 199, 209, 211, 222, 224, 230, 231, 244, 245, 286, 290, 341, 462, 464, 502, 511, 589, 609]}}, "density_of_states": {"bin_width_cm-1": 40, "percent_of_modes": [0, 2, 9, 16, 23, 20, 8, 5, 1, 0, 0, 5, 6, 0, 3, 3]}, "mean_frequency_cm-1": 242, "mean_frequency_by_element_cm-1": {"Y": 145, "Co": 201, "B": 503}, "debye_temperature_of_the_mean_frequency_K": 465, "widest_gap_cm-1": 115, "branch_groups": [{"branches": 30, "range_cm-1": [0, 341], "kinetic_energy_percent": {"Co": 79, "Y": 20}}, {"branches": 4, "range_cm-1": [456, 511], "kinetic_energy_percent": {"B": 94}}, {"branches": 2, "range_cm-1": [586, 618], "kinetic_energy_percent": {"B": 94}}], "zero_point_energy_meV_per_atom": 45.0, "vibrational_free_energy_meV_per_atom": {"50 K": 45, "100 K": 43, "200 K": 30, "298 K": 7, "600 K": -103, "1000 K": -307}, "vibrational_entropy_J_per_K_mol_atoms": {"50 K": 1.5, "100 K": 7.0, "200 K": 18.0, "298 K": 26.2, "600 K": 42.4, "1000 K": 54.9}, "isochoric_heat_capacity_J_per_K_mol_atoms": {"50 K": 4.1, "100 K": 12.1, "200 K": 19.2, "298 K": 21.9, "600 K": 24.1, "1000 K": 24.6}, "isochoric_specific_heat_at_298_K_J_per_g_K": 0.391, "mean_on_site_force_constant_N_per_m": {"Y": 122, "Co": 157, "B": 167}, "rms_displacement_along_one_axis_at_298_K_Å": {"Y": 0.078, "Co": 0.071, "B": 0.075}, "rms_displacement_along_one_axis_at_0_K_Å": {"Y": 0.039, "Co": 0.04, "B": 0.058}, "rms_displacement_by_axis_at_298_K_Å": {"Y": {"c": 0.075, "perpendicular to c": 0.079}, "Co": {"c": 0.068, "perpendicular to c": 0.072}, "B": {"c": 0.068, "perpendicular to c": 0.078}}}, "ground_state": {"method": "r²SCAN", "program": "dft", "energy_above_hull_meV_per_atom": 57, "magnetic_order": "ferromagnetic", "kind_of_order_is_decided_in_this_method": false}, "notes_on_the_results": {"notes": ["The zone's boundary is listed only where a wave doubles the cell. The softest mode there has 67% of its kinetic energy on Y and 33% on Co, and moves the atoms mostly perpendicular to c. Y moves furthest.", "The forces are those of its calculated ferromagnetic order at 0 K.", "The remaining notes are on the crystal's structure and ground state.", "The magnetic order is undecided, since no other order was obtained on this structure.", "A distortion to a lower symmetry strains the crystal by up to 1.4% and shifts atoms by up to 0.03 Å, which is averaged out in the structure that is given."]}, "run_times": {"this_property": ["r²SCAN single point, 57 runs (spin-polarised): from 34 s (12 atoms, 672 k-points) to 8.7 min (24 atoms, 336 k-points) on 16 vCPUs, summing to 4.5 h.", "phonopy, phonon spectrum and thermal properties from given force constants (12 atoms): 2 s on 4 vCPUs (AMD EPYC).", "phonopy, phonon density of states from given force constants (12 atoms): 2 s on 4 vCPUs (AMD EPYC).", "phonopy, phonon dispersion from given force constants (12 atoms): 1 s on 4 vCPUs (AMD EPYC).", "Together these used 72 vCPU-hours."]}}